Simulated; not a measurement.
{"material": "amorphous In₇₃Zn₂₇ oxide", "family": "amorphous oxide semiconductors", "design": {"base": "In", "second": "Zn", "second_percent": 27, "third": null, "third_percent": 0, "fourth": null, "fourth_percent": 0}, "nominal_atomic_percent": {"In": 30.87, "O": 57.72, "Zn": 11.42}, "method": "One cell of this glass, which learned potentials quenched from the melt and DFT then relaxed. One cell's values scatter about the glass's. Springs kept the hot anions from pairing. So fast a quench leaves more disorder than a real glass has, and the composition may really crystallise or unmix. VASP then calculated the cells in r²SCAN+rVV10 at one k-point, without spin. A learned potential proposes how the ions follow a strain or a field, and directions in which it slides are pinned. That can leave one cell's modulus a fifth too high. The moduli are Voigt's averages, an upper bound. Neighbours are counted within 1.32 times the cation's usual distance to its three nearest anions, and their means are over the cations. The mean bond length averages each kind of bond's median. The formation energy is from the elements' crystals and molecules, with no correction. The electrons' responses are plain r²SCAN's. The spectrum is of independent electrons on a finer mesh, with the empty bands raised by HSE06's shift. Tauc's line is fitted where α is 30,000 to 200,000 per cm, and no gap is given where it ends well below the cells' lowest transitions. The index is at 633 nm, from ε∞ in a finite field, with that spectrum's dispersion.", "check_against_measurements": {"summary": "Against measurements on dense films and bulk glasses of oxides and oxynitrides, this method's mean error, and its root-mean-square error in a change, were: density 1% low and 5% (45 cases); Young's modulus 18% low and 21% (29 cases); index 1% high and 3% (34 cases); dielectric constant κ 3% low and 37% (76 cases); Tauc gap 13% low and 23% (31 cases, and 1 with no value). Over amorphous materials of all sorts, they were 1% high and 2% for 50 bond lengths, and 1% high and 13% for 53 coordination numbers. No formation energy or thermal conductivity was compared.", "properties": {"density": {"bar": "met", "least_change_taken_as_resolved": "12%"}, "Young's modulus": {"bar": "missed, with an error in a change of 21% (23% among films), against a bar of 11% and 64% for predicting no change", "least_change_taken_as_resolved": "26%"}, "refractive index": {"bar": "missed, with an error in a change of 4.1% among films, against a bar of 3.5% and 19% for predicting no change", "least_change_taken_as_resolved": "7%"}, "dielectric constant κ": {"bar": "missed, with an error in a change of 37% (45% among films), against a bar of 15% and 90% for predicting no change", "least_change_taken_as_resolved": "57%"}, "mean bond length": {"bar": "missed, with an error in a change of 2.7% among films, against a bar of 2% and 22% for predicting no change", "least_change_taken_as_resolved": "4%"}, "mean coordination number": {"bar": "missed, with an error in a change of 13% (15% among films), against a bar of 10% and 69% for predicting no change", "least_change_taken_as_resolved": "17%"}}}, "atoms_in_the_cell": {"In": 30, "O": 56, "Zn": 11}, "density_g_per_cm3": 6.471, "youngs_modulus_gpa": 87.644, "mean_coordination": 5.098, "mean_bond_length_angstrom": 2.11, "formation_energy_ev_per_atom": -1.683, "static_dielectric_constant": 15.138, "bulk_modulus_gpa": 96.083, "shear_modulus_gpa": 32.51, "hse06_gap_between_levels_at_gamma_ev": 1.998, "failures": [], "structure_from_the_learned_potential": {"cubic_cell_side_angstrom": 10.928, "positions_angstrom": {"In": [[1.65, 9.579, 0.052], [1.236, 8.838, 6.749], [6.181, 3.611, 5.267], [5.377, 5.965, 10.467], [10.091, 6.983, 0.887], [4.187, 8.529, 5.174], [9.676, 7.345, 6.152], [2.741, 3.407, 3.344], [3.143, 3.529, 10.775], [9.765, 9.742, 9.216], [0.603, 0.781, 2.687], [0.133, 4.24, 8.784], [7.297, 8.493, 0.675], [5.908, 6.354, 7.012], [8.365, 5.714, 3.306], [7.027, 0.474, 10.287], [8.981, 6.583, 8.925], [9.364, 9.671, 3.788], [6.22, 0.659, 5.225], [10.57, 4.08, 5.679], [4.632, 9.138, 8.678], [5.225, 2.284, 7.884], [10.491, 0.58, 6.246], [5.719, 2.854, 1.924], [7.246, 9.605, 7.278], [10.695, 1.514, 10.626], [8.722, 2.362, 3.057], [3.827, 0.412, 0.921], [7.755, 3.81, 10.454], [3.066, 0.569, 5.364]], "O": [[7.562, 9.958, 5.18], [5.847, 0.861, 0.978], [8.89, 0.035, 7.72], [6.722, 2.103, 3.695], [0.761, 6.97, 5.52], [6.748, 5.588, 4.793], [9.046, 0.178, 10.714], [9.848, 0.876, 4.123], [1.056, 7.667, 0.348], [5.581, 4.316, 7.161], [5.364, 7.745, 0.583], [1.486, 4.471, 4.746], [6.693, 9.456, 9.611], [10.129, 5.416, 10.359], [2.58, 7.08, 2.885], [3.213, 5.659, 10.495], [7.268, 5.584, 9.559], [7.759, 9.556, 2.386], [4.828, 6.959, 8.74], [7.744, 3.568, 1.6], [4.517, 2.046, 5.829], [1.054, 3.207, 10.376], [5.538, 0.047, 7.642], [0.139, 9.642, 2.559], [2.317, 9.381, 4.982], [1.885, 1.633, 4.036], [1.514, 0.646, 0.826], [2.011, 4.466, 1.71], [10.453, 2.501, 6.973], [3.644, 2.34, 1.643], [8.798, 7.576, 4.271], [10.419, 9.511, 5.674], [5.375, 3.984, 0.144], [3.547, 2.154, 9.177], [4.713, 4.085, 3.531], [7.869, 7.484, 7.33], [2.663, 8.374, 8.124], [9.044, 8.177, 10.411], [6.885, 2.242, 9.25], [0.639, 10.769, 9.449], [4.665, 10.487, 4.452], [5.523, 8.476, 6.728], [1.668, 0.234, 6.928], [10.389, 2.348, 1.727], [8.064, 6.671, 1.514], [9.077, 4.006, 4.296], [10.525, 5.672, 2.465], [7.229, 2.124, 6.409], [3.428, 10.323, 9.997], [1.841, 5.085, 7.927], [3.968, 6.44, 5.68], [9.827, 5.338, 7.235], [10.486, 8.112, 8.046], [3.053, 9.611, 1.805], [9.44, 2.894, 9.454], [5.312, 7.746, 3.553]], "Zn": [[0.169, 4.14, 1.176], [4.232, 8.142, 2.021], [2.28, 6.321, 1.102], [6.967, 8.558, 3.888], [1.751, 8.842, 3.199], [4.902, 5.912, 4.008], [2.368, 0.687, 8.729], [2.811, 6.535, 8.768], [2.277, 5.678, 6.176], [1.018, 6.157, 3.711], [8.486, 2.103, 7.878]]}}, "structure_relaxed_by_dft": {"cubic_cell_side_angstrom": 10.91, "positions_angstrom": {"In": [[1.662, 9.552, 0.026], [1.227, 8.822, 6.745], [6.169, 3.608, 5.264], [5.37, 5.955, 10.432], [10.072, 6.988, 0.9], [4.171, 8.505, 5.159], [9.652, 7.335, 6.137], [2.733, 3.387, 3.341], [3.137, 3.522, 10.767], [9.747, 9.731, 9.203], [0.598, 0.772, 2.672], [0.127, 4.216, 8.77], [7.282, 8.484, 0.673], [5.909, 6.343, 6.986], [8.335, 5.695, 3.288], [7.021, 0.48, 10.257], [8.977, 6.573, 8.918], [9.344, 9.652, 3.782], [6.204, 0.655, 5.22], [10.551, 4.095, 5.678], [4.628, 9.116, 8.66], [5.212, 2.278, 7.87], [10.47, 0.586, 6.238], [5.714, 2.849, 1.928], [7.237, 9.589, 7.265], [10.682, 1.511, 10.612], [8.713, 2.36, 3.064], [3.83, 0.411, 0.918], [7.742, 3.807, 10.45], [3.057, 0.56, 5.362]], "O": [[7.557, 9.946, 5.171], [5.852, 0.864, 0.976], [8.873, 0.043, 7.707], [6.712, 2.092, 3.689], [0.75, 6.935, 5.517], [6.737, 5.585, 4.797], [9.034, 0.18, 10.705], [9.841, 0.872, 4.119], [1.057, 7.651, 0.341], [5.568, 4.307, 7.166], [5.351, 7.743, 0.554], [1.491, 4.445, 4.74], [6.696, 9.443, 9.577], [10.127, 5.395, 10.37], [2.589, 7.068, 2.891], [3.211, 5.647, 10.471], [7.265, 5.576, 9.54], [7.743, 9.547, 2.383], [4.823, 6.944, 8.707], [7.736, 3.599, 1.625], [4.494, 2.05, 5.81], [1.067, 3.181, 10.339], [5.515, 0.055, 7.617], [0.124, 9.605, 2.537], [2.301, 9.358, 4.978], [1.88, 1.612, 4.028], [1.513, 0.636, 0.821], [2.003, 4.452, 1.704], [10.445, 2.509, 6.969], [3.64, 2.327, 1.651], [8.776, 7.558, 4.256], [10.396, 9.494, 5.666], [5.368, 3.981, 0.155], [3.552, 2.151, 9.176], [4.707, 4.069, 3.527], [7.857, 7.474, 7.32], [2.65, 8.367, 8.125], [9.032, 8.166, 10.396], [6.864, 2.251, 9.24], [0.639, 10.751, 9.424], [4.654, 10.463, 4.438], [5.514, 8.466, 6.704], [1.658, 0.232, 6.918], [10.366, 2.349, 1.724], [8.033, 6.658, 1.499], [9.055, 4.002, 4.303], [10.493, 5.677, 2.473], [7.221, 2.123, 6.394], [3.442, 10.303, 9.979], [1.814, 5.078, 7.907], [3.969, 6.422, 5.668], [9.791, 5.325, 7.241], [10.469, 8.099, 8.038], [3.046, 9.595, 1.797], [9.42, 2.89, 9.451], [5.3, 7.729, 3.538]], "Zn": [[0.151, 4.15, 1.155], [4.226, 8.128, 2.002], [2.281, 6.309, 1.102], [6.947, 8.543, 3.893], [1.751, 8.837, 3.183], [4.889, 5.899, 3.98], [2.368, 0.696, 8.711], [2.804, 6.518, 8.75], [2.29, 5.653, 6.159], [1.024, 6.139, 3.703], [8.47, 2.12, 7.865]]}}, "run_times": ["melt and quench on the learned potential PET-MAD-S 1.6, 6 runs (97 to 99 atoms): 2,099 to 8,971 s each on 16 vCPUs (AMD EPYC, Intel Xeon).", "r²SCAN+rVV10 relaxation in VASP, 6 runs (97 to 99 atoms): 726 to 2,970 s each on 16 vCPUs (AMD EPYC).", "r²SCAN response to a field in VASP, 4 runs (97 atoms): 1,786 to 3,542 s each on 16 vCPUs (AMD EPYC).", "r²SCAN+rVV10 force constants in VASP, 4 runs (97 atoms): 1,324 to 1,796 s each on 16 vCPUs (AMD EPYC, Intel Xeon).", "r²SCAN+rVV10 elastic constants in VASP, 6 runs (97 to 99 atoms): 2,169 to 3,162 s each on 16 vCPUs (AMD EPYC, Intel Xeon).", "HSE06 levels in VASP, 4 runs (97 atoms): 224 to 611 s each on 16 vCPUs (AMD EPYC, Intel Xeon).", "r²SCAN optical spectrum in VASP, 4 runs (97 atoms): 1,102 to 2,479 s each on 16 vCPUs (AMD EPYC, Intel Xeon)."]}